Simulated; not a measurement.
{"formula": "Cr2RhWO8", "space_group": "Cmmm", "property": "a calculation that gave no result", "of": {"calculation": "a fit to the energies of spin orders", "settings": {"transition": "Néel"}}, "method": {"name": "a fit to the energies of spin orders, for the crystal as relaxed in r²SCAN+U (U = 1 eV on Cr and 3 eV on W)", "program": "The DFT code for the ground state"}, "notes": ["The remaining notes are on the crystal's structure and ground state.", "In our tests on oxides, the gap in r²SCAN with a U missed measured ones by 0.5 eV on average, and was about as often too wide as too narrow.", "r²SCAN+U can choose the wrong magnetic order, or give one to a crystal that really has none."], "structure": {"cell": {"a": 6.374, "b": 6.55, "c": 5.967}, "sites": [["Cr", "4k", 0, 0, 0.2453], ["Rh", "2b", 0.5, 0, 0], ["W", "2c", 0.5, 0, 0.5], ["O", "4g", 0.1947, 0, 0], ["O", "4h", 0.199, 0, 0.5], ["O", "8n", 0, 0.3022, 0.2636]], "relaxed_in": "r²SCAN+U (U = 1 eV on Cr and 3 eV on W)", "starting_structure": "a calculated one from the Alexandria database"}, "ground_state": {"method": "r²SCAN+U", "program": "dft", "energy_above_hull_meV_per_atom": 23, "magnetic_order": "antiferromagnetic"}, "notes_on_the_results": {"notes": ["The calculation in r²SCAN+U (U = 1 eV on Cr and 3 eV on W) gave no ordering temperature. The couplings were to be fitted to the energies of collinear orders. 14 runs were made, in cells of up to 24 atoms, of which 7 are left out, for moments that changed their sizes or directions. The k-meshes have 75 to 150 points. That leaves too few to fix the couplings, so there are no values. Spins that turn over or change size with their order don't follow a Heisenberg model."]}, "run_times": {"this_calculation": ["r²SCAN+U single point, 6 runs (24 atoms, spin-polarised): from 10 s (100 k-points) to 17 s (96 k-points) on 16 vCPUs (AMD EPYC), summing to 82 s.", "r²SCAN+U single point, 8 runs (spin-polarised): from 14 s (12 atoms, 150 k-points) to 26 s (24 atoms, 75 k-points) on 4 vCPUs (AMD EPYC), summing to 2.9 min.", "Together these used 33 vCPU-minutes."]}}